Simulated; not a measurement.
{"formula": "Ni5Cu7", "space_group": "Cmmm", "property": "electric field gradients and quadrupole couplings", "method": {"name": "r²SCAN", "program": "our DFT code", "known_error": "In our tests on 74 crystals, none a known magnet or with a U, 83 quadrupole couplings lay typically 10% from the measured ones, but small ones can be far off, and in four salts with nearly degenerate d orbitals Fe's Mössbauer splittings were mostly 1.6 to 3 times too large."}, "notes": ["The gradients are for atoms at rest. Vzz is the tensor's principal value of largest size. A coupling is the size of eQVzz/h, for the isotope's tabulated quadrupole moment Q (Stone, IAEA, INDC(NDS)-0833, 2021). A site's number counts its element's sites in the structure's order.", "The gradients are those of the magnetic state, whose order, uneven filling of the orbitals or slight distortion can give a site a gradient or an asymmetry that the structure's symmetry forbids. Where it makes a site's atoms differ, the largest is given. An NQR line leaves out the hyperfine field of that order, which would split it.", "The remaining notes are on the crystal's structure and ground state.", "r²SCAN can give a metal moments that are too large, or that the real one lacks, and can choose the wrong order."], "caution": "Some of these results are doubtful; see the notes after them.", "structure": {"cell": {"a": 5.001, "b": 14.974, "c": 3.521}, "sites": [["Ni", "2a", 0, 0, 0], ["Ni", "4f", 0.25, 0.25, 0.5], ["Ni", "4i", 0, 0.1681, 0], ["Cu", "2b", 0.5, 0, 0], ["Cu", "4i", 0, 0.3326, 0], ["Cu", "8q", 0.2473, 0.0838, 0.5]], "relaxed_in": "r²SCAN", "starting_structure": "a calculated one from the Alexandria database"}, "values": {"sites": {"Ni1": {"Vzz_1e21_V_per_m2": 1.67, "asymmetry": 0.98, "isotope": "61Ni", "quadrupole_coupling_size_MHz": 6.56, "highest_NQR_line_MHz": 3.77}, "Ni2": {"Vzz_1e21_V_per_m2": -1.61, "asymmetry": 0.28, "isotope": "61Ni", "quadrupole_coupling_size_MHz": 6.3, "highest_NQR_line_MHz": 3.19}, "Ni3": {"Vzz_1e21_V_per_m2": -1.21, "asymmetry": 0.82, "isotope": "61Ni", "quadrupole_coupling_size_MHz": 4.73, "highest_NQR_line_MHz": 2.62}, "Cu1": {"Vzz_1e21_V_per_m2": -1.05, "asymmetry": 0.61, "Vzz_axis": "along a (towards a neighbouring Ni)", "isotope": "63Cu", "quadrupole_coupling_size_MHz": 5.61, "highest_NQR_line_MHz": 2.97}, "Cu2": {"Vzz_1e21_V_per_m2": -0.47, "asymmetry": 0.42, "Vzz_axis": "along a (towards a neighbouring Ni)", "isotope": "63Cu", "quadrupole_coupling_size_MHz": 2.49, "highest_NQR_line_MHz": 1.28}, "Cu3": {"Vzz_1e21_V_per_m2": 0.6, "asymmetry": 0.36, "Vzz_axis": "at 36° to its shortest bond (to Cu)", "isotope": "63Cu", "quadrupole_coupling_size_MHz": 3.17, "highest_NQR_line_MHz": 1.62}}}, "ground_state": {"method": "r²SCAN", "program": "our DFT code", "energy_above_hull_meV_per_atom": 40, "magnetic_order": "ferromagnetic", "kind_of_order_is_decided_in_this_method": false}, "notes_on_the_results": {"notes": ["At Cu2, a coarser mesh of k-points changes the gradient by 8%.", "By Löwdin's projections, Cu1's d orbitals hold 9.80 electrons, and dxy + dx²−y² − (dxz + dyz)/2 − dz² is +0.01, with z along the axis of Vzz; Cu2's d orbitals hold 9.77 electrons, and dxy + dx²−y² − (dxz + dyz)/2 − dz² is +0.01, with z along the axis of Vzz; Cu3's d orbitals hold 9.77 electrons, and dxy + dx²−y² − (dxz + dyz)/2 − dz² is 0.00, with z along the axis of Vzz. These counts move charge from anions to cations, so they compare only between sites with like neighbours, and to about 0.03 electron. A positive imbalance makes Vzz more positive, but uneven p orbitals, which aren't counted, often outweigh it.", "The gradient at Ni1, Ni2 and Ni3 is less sure than the known error says. In our repeats of gradients over 0.3 × 10²¹ V/m² that passed our other checks, our DFT code's and VASP's sizes differed by over a quarter at 17 of 48 sites of Ni and 12 of 44 of Ir, against 4% of all others.", "At Ni1, Ni2 and Ni3, a coarser mesh of k-points may change the gradient by up to a quarter, or by 0.04 × 10²¹ V/m² where it is small.", "Where the asymmetry is near 1, Vzz's sign and axis say little.", "The remaining notes are on the crystal's structure and ground state.", "The magnetic order is undecided, since the lowest states are too close to rank with confidence."]}, "run_times": {"this_property": ["Our DFT code, r²SCAN single point with electric field gradients, 2 runs (12 atoms, spin-polarised): 68 s (1,404 k-points) and 74 s (640 k-points) on 16 vCPUs.", "Our DFT code, r²SCAN single point (12 atoms, 640 k-points, spin-polarised): 47 s on 16 vCPUs (AMD EPYC).", "Together these used 50 vCPU-minutes."]}}